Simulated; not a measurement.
{"formula": "SrAs", "space_group": "P-62m", "property": "large polarons", "method": {"name": "r²SCAN+rVV10, by Fröhlich's model and Feynman's solution of it, from the band masses, the Born charges and the vibrations at Γ, with the response to a field in r²SCAN", "program": "dft", "known_error": "In our tests on six simple semiconductors and halides, the electrons' coupling lay within 20% of the value that follows from measurements in five (listed by Devreese, arXiv:cond-mat/0004497) and was half of it in CuCl (whose measured phonon we took from memory), and holes, edges of d or f bands and compounds of Pb, Bi or Po weren't tested."}, "notes": ["Spin–orbit coupling is left out. Where the edge is made of the p, d or f levels of As, it can change a mass severalfold, and the other values change with the mass.", "Masses are in electron masses, at the polar phonons' energy from each band edge, and α is the Fröhlich coupling. The model leaves out short-range forces, which can trap a carrier whatever its α."], "caution": "Some of these results are doubtful; see the notes after them.", "structure": {"cell": {"a": 8.268, "c": 6.188}, "sites": [["Sr", "3f", 0.3116, 0, 0], ["Sr", "3g", 0.646, 0, 0.5], ["As", "2e", 0, 0, 0.298], ["As", "4h", "1/3", "2/3", 0.2076]], "relaxed_in": "r²SCAN+rVV10", "starting_structure": "a calculated one from the Materials Project"}, "values": {"electron_frohlich_coupling": 0.723, "electron_polaron_binding_meV": 17, "electron_polaron_mass_m_e": 0.26, "hole_frohlich_coupling": 0.956, "hole_polaron_binding_meV": 22, "hole_polaron_mass_m_e": 0.7, "mean_longitudinal_polar_phonon_meV": 23}, "ground_state": {"method": "r²SCAN+rVV10", "program": "dft", "energy_above_hull_meV_per_atom": 0, "magnetic_order": "none"}, "notes_on_the_results": {"notes": ["ε∞ is 7.36 and ε₀ is 11.4, and 1/ε∞ − 1/ε₀, as a mean over directions, is 0.0495. The longitudinal polar modes that screen most lie between 18 and 25 meV.", "Electrons, at A: the conductivity mass is 0.21, and α uses ⟨√m⟩² = 0.32. Summed over the polar modes, α is 0.72, and with a mean phonon of 23 meV the length √(ħ/2mω) is 22.6 Å. The polaron is bound by 16.8 meV, and its mass is 0.26. With the band's anisotropy, the coupling is taken to add to the polaron's mass as α = 1.01 would in a round band. By direction and band, the masses run from about 0.085 to 0.93 or more, so one mass stands for them only roughly.", "Holes, at Γ: the conductivity mass is 0.59, and α uses ⟨√m⟩² = 0.60, over 2 bands. Summed over the polar modes, α is 0.96, and with a mean phonon of 23 meV the length √(ħ/2mω) is 16.7 Å. The polaron is bound by 21.9 meV, and its mass is 0.70.", "With so narrow a calculated gap, ε∞ and a light band's mass can be far off, and the polarons' values with them.", "The remaining notes are on the crystal's structure and ground state.", "In r²SCAN+rVV10, a gap as narrow as this crystal's is often half the real one, or less."]}, "run_times": {"this_property": ["r²SCAN+rVV10 finite-difference Γ-point phonons with their ground state (12 atoms, 80 k-points): 76 s on 16 vCPUs (AMD EPYC).", "r²SCAN DFPT permittivity and Born charges with their ground state (12 atoms, 80 k-points, 252-point k-mesh for the density and further k-points of its own for the field's response): 86 s on 16 vCPUs (AMD EPYC).", "r²SCAN+rVV10 single point with band energies, 2 runs (12 atoms, 80 k-points, bands at 42 k-points): 13 to 14 s each on 16 vCPUs (AMD EPYC).", "Together these used 50 vCPU-minutes."]}}